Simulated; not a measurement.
{"formula": "KZrVF7", "space_group": "Pnna", "property": "refractive index and optical absorption", "method": {"name": "r²SCAN+U by independent particles, moved to HSE06's gap, without excitons, local fields, phonons or spin–orbit coupling", "program": "dft", "known_error": "We have no test on magnets, and in our tests on 54 other crystals with direct gaps over 1.2 eV, it missed the refractive index measured below the gap by 3% on average."}, "notes": ["In a magnet one shift for all transitions is crude, and those within an ion's own shell, which colour many such crystals, are missing.", "The onsets share the error of HSE06's gap. In our tests on 44 magnetic insulators of 3d metals, HSE06 missed the measured gap, mostly an edge of absorption, by 0.7 eV on average, and was usually too wide.", "The remaining notes are on the crystal's structure and ground state.", "In our tests on five chlorides and bromides, the gap in r²SCAN with a U was up to 1.5 eV too narrow. We have tested no fluoride, whose gap may be several eV too narrow.", "r²SCAN+U can choose the wrong magnetic order, or give one to a crystal that really has none."], "caution": "The crystal's structure or ground state is in some doubt; see the notes after the results.", "values": {"refractive_index_at_long_wavelengths": 1.54, "electronic_permittivity": 2.36, "refractive_index_at_589_nm": 1.56, "refractive_index_at_589_nm_by_polarisation": {"along a": 1.56, "along b": 1.56, "along c": 1.55}, "birefringence_at_long_wavelengths": 0.014, "birefringence_at_589_nm": 0.014, "abbe_number": 28, "onset_of_direct_absorption_at_1_per_μm_eV": 3.44, "onset_above_band_gap_eV": 0.01, "onset_of_direct_absorption_at_10_per_μm_eV": 3.5, "direct_absorption_at_589_nm_per_μm": 0, "efficiency_of_an_ideal_solar_cell_0.5_μm_thick_by_direct_absorption_percent": 1.4}, "structure": {"cell": {"a": 11.156, "b": 7.847, "c": 6.413}, "sites": [["K", "4c", 0.25, 0, 0.2291], ["Zr", "4d", 0.594, 0.25, 0.25], ["V", "4d", 0.9028, 0.25, 0.25], ["F", "4d", 0.4149, 0.25, 0.25], ["F", "8e", 0.0444, 0.1846, 0.446], ["F", "8e", 0.1042, 0.0035, 0.8478], ["F", "8e", 0.251, 0.2049, 0.5689]], "relaxed_in": "r²SCAN+U (U = 1 eV on V)", "starting_structure": "a measured one from the Crystallography Open Database"}, "ground_state": {"method": "r²SCAN+U", "program": "dft", "energy_above_hull_meV_per_atom": 7, "magnetic_order": "ferromagnetic", "kind_of_order_is_decided_in_this_method": false}, "notes_on_the_results": {"notes": ["Every transition is moved up by 1.08 eV, which makes the least direct gap 3.43 eV, as in HSE06. That is also its band gap.", "The transition across r²SCAN+U's least direct gap, at Γ, is weak: its Kane energy 2|p|²/m is 0.05 eV, as a mean over polarisations (0.08 along a, 0.01 along b and 0.05 along c). Several states lie at each end, and the Kane energy is summed over those at one end. No transition at that point up to 3.0 eV higher has a mean Kane energy of 1 eV. But absorption is strong just above that gap, so the transition across the least direct gap doesn't describe the edge.", "The polarisations' onsets lie close together: their spread, from where one reaches 1 per μm to where all do, is 0.05 eV.", "Up to 10 eV, the mean ε₂, smoothed by 0.1 eV, has peaks of 0.90 at 3.6 eV, 0.19 at 5.0 eV, 1.6 at 9.0 eV and 1.5 at 9.4 eV.", "The remaining notes are on the crystal's structure and ground state.", "The magnetic order is undecided, since the lowest states are too close to rank with confidence."]}, "run_times": {"this_property": ["HSE06 single point with band energies (40 atoms, 18 k-points, bands at 6 k-points, spin-polarised): 66 s on 32 vCPUs (AMD EPYC).", "r²SCAN+U single point with independent-particle optics (40 atoms, 72 k-points, 36-point k-mesh for the optics, 332 bands, k·p interpolation between the k-points, spin-polarised): 1.9 min on 16 vCPUs (AMD EPYC).", "r²SCAN+U single point with independent-particle optics (40 atoms, 72 k-points, 1 k-point for the optics, 97 empty bands, spin-polarised): 76 s on 16 vCPUs (AMD EPYC).", "Together these used 86 vCPU-minutes."]}}